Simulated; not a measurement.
{"formula": "P2Te2O9", "space_group": "Cc", "property": "lattice thermal conductivity", "of": {"temperature_K": 600}, "method": {"name": "the phonons' Boltzmann equation with three-phonon, four-phonon and isotope scattering, and wave-like tunnelling between branches, on forces from r²SCAN", "program": "The DFT code, phono3py 4.13 and FourPhonon 1.3, with our own scripts for the force constants", "known_error": "In our test of r²SCAN near 300 K on 7 crystals with such strongly damped phonons, it was typically a factor of 1.4 from the measured value, and mostly too low."}, "notes": ["The conductivity is a mean over directions, for the perfect lattice as it is at 0 K, whether or not that survives to this temperature.", "The force constants were fitted to the forces in 142 randomly displaced supercells, with Born charges found by perturbation theory with r²SCAN.", "The strongest bonds set the cubic forces' share, which says little of a loosely held atom.", "The carriers' medians are weighted by the heat that each mode carries, and that of the free path needn't be the product of the other two. These medians follow whichever modes still carry the heat, so more scattering can raise them.", "Branches are counted from the lowest at each wavevector.", "The phonons' mesh has 210 wavevectors, and a listed mode's share of the heat is that of all its equivalent wavevectors together. The modes nearest Γ also stand for the longer waves that the mesh misses, so their shares, and those of the lowest frequencies, depend on the mesh. The four-phonon rates are sampled at random, so the lifetime and share of a mode that is scattered mostly that way can be far off.", "Tunnelling between branches is in the conductivity, and is left out of the shares of the heat and of the medians.", "The grains' walls are taken to scatter every phonon. The values by axis within one grain have the bulk crystal's tunnelling.", "An element's sites are numbered in the order in which the structure lists them.", "Wavevectors q are in the reciprocal axes of the conventional cell.", "The values leave out spin–orbit coupling.", "The remaining notes are on the crystal's structure and ground state.", "The gap in r²SCAN is typically 20 to 30% too narrow, by our tests.", "With spin–orbit coupling a gap in r²SCAN is usually too narrow, so it needn't be nearer the real one than the gap without."], "caution": "Some of these results are doubtful; see the notes after them.", "structure": {"cell": {"a": 5.373, "b": 13.675, "c": 9.606, "beta": 103.4}, "sites": [["P", "4a", 0, 0.0971, 0], ["P", "4a", 0.0588, 0.1832, 0.5913], ["Te", "4a", 0.0252, 0.4697, 0.0574], ["Te", "4a", 0.256, 0.2104, 0.2947], ["O", "4a", 0.0051, 0.2039, 0.9519], ["O", "4a", 0.0103, 0.1909, 0.4268], ["O", "4a", 0.0411, 0.2831, 0.6618], ["O", "4a", 0.0736, 0.0934, 0.1651], ["O", "4a", 0.1932, 0.0352, 0.9415], ["O", "4a", 0.2297, 0.4455, 0.4416], ["O", "4a", 0.3296, 0.1407, 0.6469], ["O", "4a", 0.3566, 0.3842, 0.1314], ["O", "4a", 0.4754, 0.1082, 0.3872]], "relaxed_in": "r²SCAN", "starting_structure": "a measured one from the Crystallography Open Database"}, "values": {"conductivity_W_per_m_K": 1.4, "conductivity_by_axis_W_per_m_K": {"a": 1.7, "b": 1.3, "c": 1.3}, "principal_conductivities_W_per_m_K": [1.1, 1.3, 1.8], "isotopically_pure_conductivity_W_per_m_K": 1.4, "conductivity_in_100_nm_grains_W_per_m_K": 1.3, "conductivity_by_axis_within_one_100_nm_grain_W_per_m_K": {"a": 1.6, "b": 1.1, "c": 1.1}, "frequency_below_which_heat_is_carried_in_100_nm_grains_cm-1": {"50%": 48, "90%": 241}, "percent_of_heat_by_the_lowest_three_branches_in_100_nm_grains": 69, "lattice_thermal_diffusivity_mm2_per_s": 0.51, "isochoric_heat_capacity_MJ_per_m3_K": 2.75, "heat_carriers": {"median_free_path_nm": 13, "median_speed_km_per_s": 2.4, "median_lifetime_ps": 4.9, "percent_of_heat_capacity_that_carries_half_the_heat": 0.38}, "frequency_below_which_heat_is_carried_cm-1": {"50%": 42, "90%": 195}, "percent_of_heat_by_frequency_cm-1": {"0 to 50": 59, "50 to 100": 25, "100 to 150": 4, "150 to 200": 2, "200 to 250": 2, "250 to 300": 1, "300 to 350": 1, "over 350": 5}, "percent_of_heat_by_branch": {"1": 29, "2": 26, "3": 19, "4": 4, "5": 3, "6": 2, "7 to 78": 17}, "modes_that_carry_the_most_heat": [{"branch": 3, "at": "q = (0, 1/3, 0)", "equivalent_wavevectors": 2, "frequency_cm-1": 39, "speed_km_per_s": 4.4, "lifetime_ps": 9.1, "percent_of_heat": 4.7}, {"branch": 3, "at": "q = (0, 0, 1/5)", "equivalent_wavevectors": 2, "frequency_cm-1": 30, "speed_km_per_s": 4.0, "lifetime_ps": 13, "percent_of_heat": 4.3}, {"branch": 1, "at": "q = (0, 1/3, 0)", "equivalent_wavevectors": 2, "frequency_cm-1": 23, "speed_km_per_s": 2.8, "lifetime_ps": 19, "percent_of_heat": 3.7}, {"branch": 2, "at": "q = (0, 0, 1/5)", "equivalent_wavevectors": 2, "frequency_cm-1": 22, "speed_km_per_s": 3.0, "lifetime_ps": 18, "percent_of_heat": 3.4}, {"branch": 2, "at": "q = (1/7, 0, 0)", "equivalent_wavevectors": 2, "frequency_cm-1": 30, "speed_km_per_s": 3.5, "lifetime_ps": 8.5, "percent_of_heat": 3.1}, {"branch": 1, "at": "q = (1/7, 0, 0)", "equivalent_wavevectors": 2, "frequency_cm-1": 28, "speed_km_per_s": 3.0, "lifetime_ps": 12, "percent_of_heat": 2.9}, {"branch": 1, "at": "q = (0, 1/3, 1/5)", "equivalent_wavevectors": 4, "frequency_cm-1": 28, "speed_km_per_s": 2.4, "lifetime_ps": 12, "percent_of_heat": 2.8}, {"branch": 1, "at": "q = (0, 0, 1/5)", "equivalent_wavevectors": 2, "frequency_cm-1": 21, "speed_km_per_s": 2.9, "lifetime_ps": 15, "percent_of_heat": 2.8}], "heat_capacity_weighted_anharmonic_linewidth_percent_of_frequency": 5.6, "that_linewidth_without_four_phonon_scattering_percent": 3.6, "cubic_forces_at_classical_thermal_displacements_percent_of_harmonic": 18, "four_phonon_percent_of_heat_carrying_phonons_scattering": 34, "tunnelling_percent_of_conductivity": 41}, "ground_state": {"method": "r²SCAN", "program": "dft", "energy_above_hull_meV_per_atom": 0, "magnetic_order": "none"}, "notes_on_the_results": {"notes": ["The direction of the lowest principal value lies 15° from the normal to a and b.", "The conductivity would be 37% higher without four-phonon scattering, and unchanged in the relaxation-time approximation.", "Our own correction for the longest sound waves, which phono3py's mesh samples poorly, gives 12% of the conductivity.", "Tunnelling isn't calculated again for the mean values without four-phonon scattering, with one isotope of each element and in grains, but is held at 0.58 W/(m K).", "By the fitted force constants, the lowest optical mode at Γ is 60 cm⁻¹, moving the atoms mostly along a, with 48% of its kinetic energy on Te (47% on Te1), 36% on O (10% on O5) and 16% on P (11% on P1); and the lowest mode of the waves that double the cell, at q = (0, 0, 1/2), is 44 cm⁻¹, with 52% of its kinetic energy on Te (32% on Te1 and 20% on Te2), 35% on O and 13% on P.", "At 600 K its phonons are strongly damped. Heat then also shifts their frequencies, which is left out, and can change the value by a third or more.", "A separate calculation of its harmonic spectrum, by frozen waves, found no imaginary mode at its own wavevectors."]}, "run_times": {"this_property": ["Drawing of randomly displaced supercells: 7 s on 4 vCPUs (AMD EPYC).", "r²SCAN single point, 146 runs: from 10 s (104 atoms, 3 k-points) to 40 s (130 atoms, 6 k-points) on 16 vCPUs (AMD EPYC), summing to 44 min.", "r²SCAN DFPT permittivity and Born charges with their ground state (26 atoms, 30 k-points, further k-points of its own for the field's response): 25 s on 16 vCPUs (AMD EPYC).", "phono3py and FourPhonon, phonon Boltzmann transport with three-phonon scattering and randomly sampled four-phonon processes, after a fit of force constants to given forces (26 atoms, 210 three-phonon q-points): 20 min on 16 vCPUs (Intel Xeon).", "Together these used 17 vCPU-hours."]}}